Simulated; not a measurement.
{"material": "amorphous SiO₂/largely crystalline HfO₂ with an oxide layer of 50% Al and 50% P", "family": "dipole layers between amorphous silica and largely crystalline hafnia", "design": {"dopant": "P", "codopant": "Al", "share": 50}, "added_cations_1e14_per_cm2": {"Al": 3.63, "P": 3.63}, "method": "Learned potentials made this structure. NEP89 quenched the two films, and PET-MAD relaxed them, and then, with every mass set to 25 u, melted the middle of the stack at 5000 K, held it at 3200 K for 4.5 ps, cooled it to 1400 K in 9 ps and then to 100 K, and relaxed it. r²SCAN at 500 eV (PAW, Γ point, dipole correction) then relaxed it for up to 12 steps, towards 0.12 eV/Å. Atoms tagged 0 stayed where the potentials put them, and those tagged 2 moved as one body. The undoped stacks' and crystalline oxides' values were calculated beforehand in the DFT code, with the same PAW files. A threshold shift is the vacuum step of a blank, which is the same stack with a layer of HfO₂, less this stack's. In trials with P alone, no chain of bonds joined the silica to the hafnia in 3 of 16 cells. The shift of such a cell is that of two separate faces with the oxide between them, and not of a bonded gate stack.", "check_against_measurements": "This method missed its check: for six elements, differences between mean shifts were 0.32 V off, where 0.25 was allowed and predicting no change gives 0.44. That supports a large change's direction, and not its size. The other quantities are unchecked. Measured with Al alone, in other stacks: +40 mV for each 10¹⁴/cm² (Suarez-Segovia et al., IEEE Electron Device Letters), and +0.12 V for 0.56 nm of its oxide (Zheng et al., IEEE Transactions on Electron Devices, 2022). No measured shift was compared for P.", "limits": "There is no silicon channel, gate metal or fixed charge, and the layer was put at the interface by hand. The potentials have no explicit long-range electrostatics. PET-MAD's energies favour large dipoles more than r²SCAN's do, so it probably exaggerates differences between layers. The slab's free faces can set its gap. The melt's height is fixed by an assumed volume for each oxide, which the added thickness mostly repeats.", "note": "This is one small glass. Its step scatters from glass to glass by 0.6 to 1.2 V, depending on the layer, so only the mean of many is a prediction. A state's shares are as the DFT code divides it among the atoms, and another division would give other shares.", "zero_of_the_shifts": "The blank only adds HfO₂ to HfO₂, which should shift nothing, yet its vacuum step lies 0.26 ± 0.05 V from that of the stack with no layer, for an unknown cause. So the zero of these shifts is unsure by about that much, and those from the blank were mostly more negative than the measured ones. This layer's mean shift is negative from the blank and positive from the stack with no layer, so the calculation doesn't show which way it moves a threshold.", "threshold_shift_of_all_cells_V": {"mean": -0.025, "standard_error": 0.11, "cells": 124, "mean_from_the_stack_with_no_layer": 0.246}, "r2SCAN": {"vacuum_step_hafnia_less_silica_eV": 1.303, "slab_gap_eV": 1.903, "highest_filled_state_shares": {"O": 0.95, "Si": 0.0, "Hf": 0.05, "P": 0.0, "Al": 0.0}, "lowest_empty_state_shares": {"O": 0.53, "Si": 0.47, "Hf": 0.0, "P": 0.0, "Al": 0.0}, "threshold_shift_V": -2.822, "largest_force_left_eV_per_angstrom": 0.114, "dopants": {"Al": {"effective_coordination_number": 4.46, "oxygen_bond_angstrom": 1.806, "share_of_its_oxygens_on_Si": 0.07, "share_of_its_oxygens_on_Hf": 0.86}, "P": {"effective_coordination_number": 3.85, "oxygen_bond_angstrom": 1.532, "share_of_its_oxygens_on_Si": 0.07, "share_of_its_oxygens_on_Hf": 0.64}}, "Si_O_Si_bridges": 45, "oxygens_on_one_Si": 5, "O_O_bonds": 0}, "structure_from_the_learned_potentials": {"cell_angstrom": [10.5, 10.5, 30.0], "elements": "O Si O Si O O O Si O O Si Si O O Si Si O Si O Si O O O O O O Si O O Si Si O Si O O O O O O O O O Si O Si Si Si Si O O O O O O O O Si Si O O O O Si Si O O Si O O O O Si O O Hf O Hf O O O O O O O Hf Hf O Hf O O O O O O O O O O O Hf O Hf O O O Hf Hf O Hf O Hf O O O O Hf O O O O O Hf Hf Hf O Hf O Hf O O O O O Hf Hf O Hf Hf Hf O Hf O Hf O O O O O O O P O P O O Al O O O P O O O Al Al O P Al", "tags": "100110101110011100010110001110011100100000011001011110001000101100111110121121111111111222122111222222212111222122212121222111112221211222211122111111111111111111111111", "positions_angstrom": [[6.5, 1.493, 12.554], [8.084, 5.656, 6.885], [2.458, 1.23, 8.082], [0.414, 2.025, 11.974], [4.081, 6.164, 10.206], [4.621, 7.228, 5.79], [2.517, 3.217, 10.094], [8.967, 0.831, 7.47], [3.89, 7.597, 12.33], [6.07, 7.975, 10.826], [2.929, 3.472, 11.656], [7.81, 8.662, 7.087], [7.625, 8.585, 8.72], [8.862, 5.473, 11.159], [3.129, 6.452, 11.505], [6.605, 9.188, 9.856], [8.011, 5.58, 8.514], [2.859, 3.557, 6.052], [8.404, 7.239, 6.558], [5.408, 6.699, 14.985], [5.014, 1.647, 7.528], [5.76, 2.698, 18.389], [8.571, 4.532, 13.773], [6.356, 9.006, 6.455], [0.539, 3.223, 8.25], [4.599, 8.04, 8.254], [5.964, 2.632, 11.535], [9.69, 3.098, 11.721], [6.101, 7.025, 13.51], [5.016, 5.669, 6.204], [3.93, 6.607, 8.68], [7.35, 10.189, 10.885], [1.272, 7.415, 9.514], [2.845, 5.018, 12.141], [9.648, 1.973, 6.521], [4.716, 5.544, 7.782], [0.833, 1.114, 10.648], [10.43, 6.488, 9.238], [6.643, 5.344, 6.12], [5.637, 10.237, 9.044], [2.336, 6.854, 8.438], [2.965, 3.714, 7.664], [6.07, 1.26, 8.675], [7.048, 3.82, 11.698], [5.452, 8.001, 12.376], [10.417, 3.417, 6.731], [4.815, 8.59, 6.724], [9.77, 10.017, 12.84], [9.85, 0.458, 8.764], [9.916, 9.583, 11.263], [2.363, 3.696, 18.353], [1.754, 2.741, 12.485], [1.719, 7.093, 11.016], [3.967, 4.629, 5.458], [7.546, 1.38, 8.028], [0.984, 8.976, 9.33], [6.922, 10.457, 12.442], [3.644, 0.997, 6.94], [3.87, 9.921, 6.509], [9.304, 4.615, 6.501], [4.448, 3.01, 11.914], [1.226, 3.705, 5.749], [9.068, 5.849, 9.67], [8.543, 4.162, 12.238], [8.76, 9.914, 6.682], [3.258, 1.998, 5.693], [0.164, 10.272, 9.979], [5.666, 9.531, 12.844], [5.975, 2.202, 9.97], [6.33, 5.597, 15.741], [10.373, 0.986, 13.073], [2.073, 2.758, 8.616], [10.092, 2.395, 16.227], [3.27, 9.112, 22.721], [8.393, 5.601, 15.565], [7.022, 4.679, 19.704], [1.518, 7.998, 23.006], [9.877, 5.82, 16.908], [10.1, 3.75, 18.816], [3.408, 0.923, 14.256], [6.445, 0.64, 19.84], [1.96, 5.456, 20.144], [3.516, 1.529, 19.661], [2.805, 7.285, 18.014], [0.72, 5.337, 18.485], [3.264, 7.039, 19.92], [0.955, 0.032, 20.257], [10.268, 0.085, 24.109], [8.517, 4.182, 24.535], [5.016, 4.182, 24.542], [0.335, 8.174, 16.112], [8.52, 1.376, 24.484], [1.52, 9.436, 24.533], [4.228, 4.097, 16.662], [3.894, 6.218, 14.875], [4.397, 5.206, 19.365], [10.267, 9.112, 22.72], [8.517, 9.434, 24.535], [5.018, 6.625, 24.485], [3.269, 5.332, 24.111], [10.265, 1.335, 22.524], [3.27, 0.081, 24.112], [1.515, 6.626, 24.478], [8.642, 2.721, 20.956], [1.514, 1.378, 24.481], [10.223, 1.742, 20.111], [10.158, 8.814, 20.197], [8.07, 7.539, 16.473], [6.768, 0.083, 24.111], [3.27, 3.862, 22.72], [8.516, 2.747, 23.009], [8.408, 7.764, 20.807], [6.764, 3.863, 22.722], [3.27, 1.335, 22.529], [5.018, 9.433, 24.538], [6.788, 2.577, 20.211], [6.763, 6.586, 22.529], [9.195, 9.187, 18.346], [6.766, 9.114, 22.719], [0.892, 1.478, 18.13], [10.268, 6.584, 22.525], [8.517, 7.998, 23.009], [6.766, 5.331, 24.113], [2.725, 7.333, 16.008], [5.068, 7.532, 20.86], [5.932, 4.67, 17.884], [3.93, 9.521, 19.458], [2.825, 10.478, 20.754], [1.521, 4.184, 24.535], [3.269, 6.586, 22.527], [5.021, 1.376, 24.487], [5.007, 3.064, 21.003], [8.519, 6.623, 24.479], [3.213, 3.649, 20.233], [6.789, 6.598, 20.373], [10.269, 3.86, 22.72], [5.018, 7.995, 23.01], [1.52, 2.746, 23.008], [10.269, 5.332, 24.108], [9.017, 0.008, 20.393], [4.912, 0.548, 18.484], [6.376, 6.841, 18.4], [5.017, 2.745, 23.012], [6.766, 1.337, 22.527], [8.223, 10.034, 13.305], [2.06, 2.824, 16.134], [9.444, 6.946, 14.3], [8.519, 1.66, 18.539], [5.286, 7.968, 16.002], [7.817, 4.094, 16.953], [3.022, 0.229, 15.477], [0.155, 9.034, 13.752], [0.923, 1.781, 16.669], [2.893, 9.204, 15.412], [6.576, 9.786, 17.82], [7.938, 10.457, 18.915], [1.467, 2.714, 20.896], [1.474, 7.002, 14.338], [3.804, 0.575, 16.768], [0.183, 7.735, 14.615], [1.395, 0.566, 15.835], [10.471, 7.168, 18.922], [1.745, 8.24, 20.844], [9.608, 7.7, 17.388], [9.038, 3.021, 17.576], [1.939, 5.265, 16.623], [2.764, 3.994, 16.906], [6.574, 8.147, 17.192]]}, "structure_after_r2SCAN": {"cell_angstrom": [10.5, 10.5, 30.0], "elements": "O Si O Si O O O Si O O Si Si O O Si Si O Si O Si O O O O O O Si O O Si Si O Si O O O O O O O O O Si O Si Si Si Si O O O O O O O O Si Si O O O O Si Si O O Si O O O O Si O O Hf O Hf O O O O O O O Hf Hf O Hf O O O O O O O O O O O Hf O Hf O O O Hf Hf O Hf O Hf O O O O Hf O O O O O Hf Hf Hf O Hf O Hf O O O O O Hf Hf O Hf Hf Hf O Hf O Hf O O O O O O O P O P O O Al O O O P O O O Al Al O P Al", "tags": "100110101110011100010110001110011100100000011001011110001000101100111110121121111111111222122111222222212111222122212121222111112221211222211122111111111111111111111111", "positions_angstrom": [[6.482, 1.403, 12.561], [8.084, 5.656, 6.885], [2.458, 1.23, 8.082], [0.523, 1.906, 11.92], [4.059, 6.165, 10.202], [4.621, 7.228, 5.79], [2.545, 3.192, 10.081], [8.967, 0.831, 7.47], [3.967, 7.592, 12.295], [6.084, 7.944, 10.73], [2.968, 3.453, 11.647], [7.81, 8.662, 7.087], [7.625, 8.585, 8.72], [8.969, 5.297, 11.106], [3.127, 6.457, 11.54], [6.614, 9.195, 9.848], [8.011, 5.58, 8.514], [2.859, 3.557, 6.052], [8.404, 7.239, 6.558], [5.664, 6.345, 14.692], [5.014, 1.647, 7.528], [6.096, 2.358, 17.98], [8.841, 4.18, 13.627], [6.356, 9.006, 6.455], [0.539, 3.223, 8.25], [4.599, 8.04, 8.254], [5.987, 2.563, 11.55], [9.765, 2.872, 11.496], [6.288, 6.768, 13.207], [5.016, 5.669, 6.204], [3.93, 6.607, 8.68], [7.365, 10.17, 10.888], [1.275, 7.415, 9.517], [2.837, 4.99, 12.085], [9.648, 1.973, 6.521], [4.716, 5.544, 7.782], [0.975, 1.016, 10.599], [10.43, 6.488, 9.238], [6.643, 5.344, 6.12], [5.637, 10.237, 9.044], [2.336, 6.854, 8.438], [2.965, 3.714, 7.664], [6.07, 1.26, 8.675], [7.136, 3.692, 11.645], [5.551, 7.887, 12.298], [10.417, 3.417, 6.731], [4.815, 8.59, 6.724], [9.858, 9.927, 12.805], [9.85, 0.458, 8.764], [9.889, 9.572, 11.203], [2.705, 3.408, 17.951], [1.81, 2.685, 12.464], [1.734, 7.111, 11.01], [3.967, 4.629, 5.458], [7.546, 1.38, 8.028], [0.984, 8.976, 9.33], [6.988, 10.388, 12.47], [3.644, 0.997, 6.94], [3.87, 9.921, 6.509], [9.304, 4.615, 6.501], [4.493, 3.022, 11.908], [1.226, 3.705, 5.749], [9.095, 5.798, 9.657], [8.67, 3.937, 12.098], [8.76, 9.914, 6.682], [3.258, 1.998, 5.693], [0.176, 10.253, 9.958], [5.832, 9.359, 12.887], [5.95, 2.172, 9.973], [6.628, 5.266, 15.4], [10.522, 0.87, 13.034], [2.073, 2.758, 8.616], [10.441, 2.089, 15.839], [3.662, 8.785, 22.3], [8.702, 5.319, 15.319], [7.376, 4.334, 19.314], [1.91, 7.671, 22.586], [10.201, 5.524, 16.609], [10.479, 3.433, 18.421], [3.657, 0.582, 13.792], [6.809, 0.305, 19.42], [2.343, 5.119, 19.786], [3.88, 1.2, 19.234], [3.12, 6.904, 17.65], [1.092, 5.032, 18.15], [3.643, 6.694, 19.569], [1.35, -0.296, 19.838], [10.661, -0.242, 23.688], [8.909, 3.855, 24.115], [5.408, 3.855, 24.122], [0.725, 7.782, 15.778], [8.912, 1.049, 24.064], [1.912, 9.109, 24.112], [4.544, 3.795, 16.256], [4.155, 5.874, 14.533], [4.759, 4.862, 18.959], [10.66, 8.785, 22.299], [8.909, 9.107, 24.114], [5.41, 6.298, 24.065], [3.662, 5.005, 23.691], [10.657, 1.008, 22.104], [3.662, -0.246, 23.691], [1.907, 6.299, 24.057], [9.035, 2.404, 20.536], [1.906, 1.051, 24.061], [10.618, 1.416, 19.717], [10.542, 8.512, 19.819], [8.407, 7.264, 16.099], [7.16, -0.244, 23.691], [3.663, 3.535, 22.3], [8.909, 2.42, 22.589], [8.783, 7.447, 20.394], [7.156, 3.536, 22.301], [3.662, 1.008, 22.109], [5.411, 9.106, 24.118], [7.182, 2.239, 19.816], [7.155, 6.259, 22.109], [9.551, 8.871, 17.959], [7.158, 8.787, 22.299], [1.262, 1.173, 17.735], [10.66, 6.257, 22.104], [8.909, 7.671, 22.588], [7.159, 5.004, 23.693], [3.013, 7.04, 15.672], [5.46, 7.202, 20.441], [6.251, 4.331, 17.528], [4.312, 9.209, 19.014], [3.216, 10.138, 20.334], [1.913, 3.857, 24.114], [3.662, 6.258, 22.107], [5.414, 1.049, 24.067], [5.392, 2.716, 20.583], [8.912, 6.296, 24.058], [3.598, 3.286, 19.833], [7.188, 6.261, 19.989], [10.661, 3.533, 22.299], [5.41, 7.668, 22.59], [1.912, 2.419, 22.587], [10.661, 5.005, 23.688], [9.397, -0.304, 19.982], [5.286, 0.254, 18.055], [6.752, 6.516, 18.019], [5.409, 2.418, 22.591], [7.159, 1.01, 22.107], [8.326, 10.02, 13.301], [2.408, 2.504, 15.735], [9.791, 6.601, 13.957], [8.874, 1.34, 18.131], [5.546, 7.605, 15.711], [8.168, 3.785, 16.618], [3.347, -0.071, 15.064], [0.257, 8.844, 13.564], [1.272, 1.477, 16.278], [3.246, 8.904, 15.057], [6.938, 9.488, 17.379], [8.306, 10.134, 18.507], [1.85, 2.38, 20.475], [1.806, 6.867, 13.849], [4.183, 0.324, 16.298], [0.482, 7.46, 14.264], [1.732, 0.252, 15.449], [10.853, 6.87, 18.568], [2.152, 7.926, 20.43], [9.951, 7.377, 17.059], [9.399, 2.71, 17.206], [2.223, 4.942, 16.187], [3.082, 3.699, 16.5], [6.898, 7.831, 16.835]]}, "run_times": ["melt and quench of 2 cells with the learned potential PET-MAD, 64 runs (168 atoms): 2,604 to 7,128 s each on 4 vCPUs (AMD EPYC, Intel Xeon).", "r²SCAN relaxation, 127 runs (168 atoms): 114 to 1,436 s each on 16 vCPUs (AMD EPYC, Intel Xeon).", "HSE06 single point, 4 runs (168 atoms): 409 to 771 s each on 16 vCPUs (AMD EPYC, Intel Xeon)."]}